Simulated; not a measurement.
{"formula": "HfPdGe", "space_group": "P2_1/m", "property": "surface energy and work function", "of": {"face": "(1 1 -3)", "termination": "PdGe3, with 2 Hf at 0.24 Å beneath it as cut"}, "method": {"name": "r²SCAN on a slab", "program": "dft", "known_error": "In our r²SCAN tests, work functions were 0.2 eV too low on average and up to 0.7 (37 faces of 16 crystals), and five elements' mean surface energies within 21% of measurement; compounds' are untested."}, "notes": ["The surface stress is rough: in our test on one face of a metal, it went from 0.8 to 1.9 N/m with the mesh and the thickness.", "The cut breaks 15.1 Hf–Pd (2.95 to 3.28 Å), 11.8 Hf–Ge (2.76 to 2.84 Å), 8.4 Pd–Ge (2.52 to 2.61 Å), 6.7 Hf–Hf (3.44 to 3.53 Å) and 3.4 Pd–Pd (2.83 to 2.89 Å) bonds per nm², for the two new faces together.", "The slab is bare and stoichiometric. A learned potential (PET-OMat) chose its cut and starting positions, from which r²SCAN relaxed it. A reconstruction may have been missed, and no other thickness was tried.", "The values leave out spin–orbit coupling."], "structure": {"cell": {"a": 6.674, "b": 3.942, "c": 11.473, "beta": 90.07}, "sites": [["Hf", "2e", 0.0304, 0.25, 0.2078], ["Hf", "2e", 0.533, 0.25, 0.122], ["Hf", "2e", 0.6619, 0.25, 0.4209], ["Pd", "2e", 0.0029, 0.25, 0.5911], ["Pd", "2e", 0.142, 0.25, 0.9587], ["Pd", "2e", 0.6275, 0.25, 0.7058], ["Ge", "2e", 0.2511, 0.25, 0.4158], ["Ge", "2e", 0.2615, 0.25, 0.75], ["Ge", "2e", 0.7493, 0.25, 0.9156]], "relaxed_in": "r²SCAN", "starting_structure": "a calculated one from the Materials Project", "slab": {"atoms": 90, "thickness_A": 12.7, "surface_cell": {"a": 7.75, "b": 15.43, "gamma": 83.6}}}, "values": {"surface_energy_J_per_m2": 1.71, "work_function_eV": 4.47, "tensile_surface_stress_averaged_over_directions_N_per_m": 1.9, "outer_atoms_move_out_from_slab_middle_A": {"Ge": 0.08, "Pd": -0.27}}, "ground_state": {"method": "r²SCAN", "program": "dft", "energy_above_hull_meV_per_atom": 0, "magnetic_order": "none"}, "run_times": {"this_property": ["The learned potential PET-OMat, first guess at the structure, which DFT may not use (18 atoms): 15 s on 4 vCPUs (AMD EPYC).", "The learned potential PET-OMat, screening and relaxations of candidate slabs, 3 runs (at most 112 atoms): from 35 s (1 face) to 3.9 min (15 faces) on 16 vCPUs (Intel Xeon), summing to 5.9 min.", "r²SCAN relaxation in a fixed cell, 4 runs (cell with vacuum): from 36 s (18 atoms, 60 k-points, 5 steps) to 4.4 min (90 atoms, 15 k-points, 5 steps) on 16 vCPUs, summing to 7.3 min.", "r²SCAN single point, 7 runs: from 33 s (18 atoms, 126 k-points, cell with vacuum) to 5.9 min (90 atoms, 28 k-points, cell with vacuum) on 16 vCPUs, summing to 13 min.", "Together these used 7.1 vCPU-hours.", "These runs were for 4 cuts of its faces together."]}}